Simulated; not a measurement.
{"formula": "Y2Ni3PtIn2", "space_group": "P3m1", "property": "relaxed structure and formation energy", "method": {"name": "r²SCAN", "program": "dft", "known_error": "On alloys and other crystals with few anions or none in our tests, it missed measured formation enthalpies by 0.05 eV per atom and volumes by 1.5% on average. Its competing phases and elements may have used any of our builds. Put on one zero, their energies agreed within 0.13 meV per atom in nine of ten, but about one magnetic run in fifty ended in another state."}, "notes": ["A learned potential took the relaxation's first steps, and DFT finished it. No distortion of lower symmetry was looked for, except any that an order of spins or orbitals brings, so the crystal may be unstable against one.", "The values with spin–orbit coupling rest on a further run, with no atom moved. All the others leave it out.", "The hull is built from a list of measured and predicted phases of these elements, in the same method. Most of those were relaxed by a learned potential and then loosely by DFT, which in a few left the potential's cell as it was.", "In our tests the cohesive energies of 22 transition metals missed by 0.4 eV per atom on average, and a compound carries its elements' errors in proportion.", "The states at the Fermi level are averaged over about 0.1 eV.", "A label such as Y1 counts that element's sites, in the structure's order.", "The formation energy is relative to hcp Y (ferromagnetic in r²SCAN, unlike the real metal; the moments lower that metal by about 40 meV per Y atom), ferromagnetic fcc Ni, fcc Pt and tetragonal In.", "Our list of phases has no other structure of this formula, so none was compared."], "structure": {"cell": {"a": 4.422, "c": 8.637}, "sites": [["Y", "1a", 0, 0, 0], ["Y", "1b", "1/3", "2/3", 0.4899], ["Ni", "1a", 0, 0, 0.3285], ["Ni", "1a", 0, 0, 0.6519], ["Ni", "1b", "1/3", "2/3", 0.1683], ["Pt", "1b", "1/3", "2/3", 0.8392], ["In", "1c", "2/3", "1/3", 0.2482], ["In", "1c", "2/3", "1/3", 0.7305]], "relaxed_in": "r²SCAN", "before_relaxation": {"source": "a calculated one from the Open Quantum Materials Database", "space_group": "P3m1", "cell": {"a": 4.466, "c": 8.65}, "sites": [["Y", "1a", 0, 0, 0], ["Y", "1b", "1/3", "2/3", 0.4903], ["Ni", "1a", 0, 0, 0.3313], ["Ni", "1a", 0, 0, 0.6508], ["Ni", "1b", "1/3", "2/3", 0.1668], ["Pt", "1b", "1/3", "2/3", 0.8413], ["In", "1c", "2/3", "1/3", 0.2482], ["In", "1c", "2/3", "1/3", 0.7298]]}}, "values": {"formation_energy_eV_per_atom": -0.569, "energy_above_hull_meV_per_atom": 115, "cohesive_energy_eV_per_atom": 4.65, "band_gap_eV": 0.0, "states_at_fermi_level_per_eV_per_atom": 0.67, "unenhanced_sommerfeld_coefficient_mJ_per_K2_per_mol_of_atoms": 1.59, "density_g_per_cm3": 8.84, "volume_Å3_per_atom": 18.28, "magnetic_order": "none", "formation_energy_with_spin_orbit_eV_per_atom": -0.564, "band_gap_with_spin_orbit_eV": 0.0, "states_at_fermi_level_with_spin_orbit_per_eV_per_atom": 0.67, "dimensions_of_bonding": 3, "is_polar": true, "nearest_neighbours_Å": {"Ni–In": 2.64, "Pt–In": 2.72, "Y–Ni": 2.78}, "neighbours": {"Y1": "5 Ni (1 at 2.84, 3 at 2.94 and 1 at 3.01 Å), 3 Pt at 2.91 Å and 6 In (3 at 3.33 and 3 at 3.45 Å)", "Y2": "7 Ni (1 at 2.78 and 6 at 2.91 Å), 1 Pt at 3.02 Å and 6 In (3 at 3.29 and 3 at 3.30 Å)", "Ni1": "3 In at 2.65 Å, 4 Ni (1 at 2.79 and 3 at 2.90 Å) and 4 Y (1 at 2.84 and 3 at 2.91 Å)", "Ni2": "3 In at 2.64 Å, 1 Ni at 2.79 Å, 4 Y (3 at 2.91 and 1 at 3.01 Å) and 3 Pt at 3.02 Å", "Ni3": "3 In at 2.64 Å, 4 Y (1 at 2.78 and 3 at 2.94 Å), 1 Pt at 2.84 Å and 3 Ni at 2.90 Å", "Pt": "3 In at 2.72 Å, 4 Ni (1 at 2.84 and 3 at 3.02 Å) and 4 Y (3 at 2.91 and 1 at 3.02 Å)", "In1": "6 Ni (3 at 2.64 and 3 at 2.65 Å) and 6 Y (3 at 3.30 and 3 at 3.33 Å)", "In2": "3 Ni at 2.64 Å, 3 Pt at 2.72 Å and 6 Y (3 at 3.29 and 3 at 3.45 Å)"}, "lowest_mixture_of_other_formulas": [{"formula": "YNi4In", "space_group": "F-43m", "share_of_atoms": 0.5, "formation_energy_eV_per_atom": -0.362, "structure_is_by_analogy": true}, {"formula": "Y3NiPt2In3", "space_group": "P-62m", "share_of_atoms": 0.375, "formation_energy_eV_per_atom": -0.967, "structure_is_from": "OQMD"}, {"formula": "YPtIn", "space_group": "P-62m", "share_of_atoms": 0.125, "formation_energy_eV_per_atom": -1.126, "structure_is_from": "the Materials Project"}], "energy_above_that_mixture_meV_per_atom": 115}, "notes_on_the_results": {"notes": ["No lower state came from starting with parallel or opposed spins."]}, "run_times": {"relaxation_and_ground_state": ["The learned potential PET-OMat, first guess at the structure, which DFT may not use (8 atoms): 9 s on 4 vCPUs (AMD EPYC).", "r²SCAN single point, 11 runs: from 10 s (8 atoms, 256 k-points, light settings) to 38 s (8 atoms, 726 k-points) on 4 vCPUs, summing to 4.2 min.", "r²SCAN single point (16 atoms, 128 k-points, spin-polarised, light settings): 22 s on 16 vCPUs (AMD EPYC).", "r²SCAN relaxation (8 atoms, 375 k-points, 5 steps): 8 s on 16 vCPUs (AMD EPYC).", "r²SCAN single point with band energies (8 atoms, 375 k-points, bands at 208 k-points): 17 s on 16 vCPUs (Intel Xeon).", "r²SCAN single point with density of states (8 atoms, 196 k-points, 1,568-point k-mesh for the density of states): 37 s on 4 vCPUs (Intel Xeon).", "r²SCAN+SOC single point with density of states (8 atoms, 196 k-points, 1,568-point k-mesh for the density of states): 49 s on 16 vCPUs (Intel Xeon).", "Together these used 45 vCPU-minutes."]}}